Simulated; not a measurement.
{"series": "Core levels after adsorption of ammonia and the primary amines, RNH2, on amorphous HfO₂ with 6.7 OH per nm²", "what_changes": "the group R", "about": "These values are gathered from the members' own records, and the series may have further members that aren't given here. A pair of members is compared in the methods that have both. The methods disagree on it if two put it in opposite orders, each by more than any stated margin, and it's otherwise too close to tell if one is within that margin. Signs are counted likewise. A percentage is null where the mean size is within the margin. Agreement between methods doesn't show that they're right.", "quantities": [{"quantity": "N 1s binding energy from the clean face's vacuum level, in eV", "methods_and_checks": ["Plane-wave PAW DFT in VASP 6.6.1, as the difference of total energies with and without a core hole, corrected on a surface for the hole's periodic images. Each functional takes the same structure, which r²SCAN+rVV10 in our DFT code relaxed, mostly from a learned potential's proposal. Each element's binding energies are tied to one measured line, so the functionals' agreement on their size shows little, and it's their changes between members that test them. The runs have a frozen core, and on our test molecules r²SCAN's 2p shifts of Al, Si, P and S were on average 6 to 7% larger than all-electron PySCF's, by up to 0.6 eV, and some metals' were off by as large a share or more. A small shift whose initial- and final-state parts nearly cancel can be off by a larger one. A member with unlike atoms of an element gives the sort that its note names. Unless the quantity names an element, that atom can be of another element from one member to the next, as the one that binds comes first. Outside metals each face has its own zero, its vacuum level, so a change of binding energy between faces includes that of their potentials, and spectra wouldn't show it as it stands. Members can differ in their site and coverage, and their own records have the known errors."], "members": [{"member": "NH3", "note": "1s of N in NH3, bonded to 3 H, and to Hf of the surface; its sort is unchecked against measurements", "r²SCAN": 405.18, "HSE06": 405.23, "PBEsol": 405.06}, {"member": "MeNH2", "note": "1s of N in MeNH2, bonded to 2 H and C, and to Hf of the surface; its sort is unchecked against measurements", "r²SCAN": 404.91, "HSE06": 404.97, "PBEsol": 404.85}, {"member": "BuNH2", "note": "1s of N in BuNH2, bonded to 2 H and C, and to Hf of the surface; its sort is unchecked against measurements", "r²SCAN": 404.51, "HSE06": 404.57, "PBEsol": 404.46}, {"member": "tBuNH2", "note": "1s of N in tBuNH2, bonded to 2 H and C, and to Hf of the surface; its sort is unchecked against measurements", "r²SCAN": 404.19, "HSE06": 404.26, "PBEsol": 404.15}, {"member": "aniline", "note": "1s of N in aniline, bonded to 2 H and C, and to Hf of the surface; its sort is unchecked against measurements", "r²SCAN": 404.33, "HSE06": 404.38, "PBEsol": 404.29}], "agreement": {"margin": 0.1, "all methods": {"on_each_member's_sign": {"agree": 5, "disagree": 0}, "on_each_pair's_order": {"agree": 10, "disagree": 0}}, "HSE06 against r²SCAN": {"on_each_member's_sign": {"agree": 5, "disagree": 0}, "on_each_pair's_order": {"agree": 10, "disagree": 0}, "mean_difference": 0.058, "mean_absolute_difference_as_percent_of_the_mean_size": 0.0, "mean_absolute_difference_in_changes_between_members_as_percent_of_their_mean_size": 2.0}, "PBEsol against r²SCAN": {"on_each_member's_sign": {"agree": 5, "disagree": 0}, "on_each_pair's_order": {"agree": 10, "disagree": 0}, "mean_difference": -0.062, "mean_absolute_difference_as_percent_of_the_mean_size": 0.0, "mean_absolute_difference_in_changes_between_members_as_percent_of_their_mean_size": 7.0}}}, {"quantity": "shift of the named atom's line from the free molecule's, in eV", "methods_and_checks": ["Plane-wave PAW DFT in VASP 6.6.1, as the difference of total energies with and without a core hole, corrected on a surface for the hole's periodic images. Each functional takes the same structure, which r²SCAN+rVV10 in our DFT code relaxed, mostly from a learned potential's proposal. Each element's binding energies are tied to one measured line, so the functionals' agreement on their size shows little, and it's their changes between members that test them. The runs have a frozen core, and on our test molecules r²SCAN's 2p shifts of Al, Si, P and S were on average 6 to 7% larger than all-electron PySCF's, by up to 0.6 eV, and some metals' were off by as large a share or more. A small shift whose initial- and final-state parts nearly cancel can be off by a larger one. A member with unlike atoms of an element gives the sort that its note names. Unless the quantity names an element, that atom can be of another element from one member to the next, as the one that binds comes first. Outside metals each face has its own zero, its vacuum level, so a change of binding energy between faces includes that of their potentials, and spectra wouldn't show it as it stands. Members can differ in their site and coverage, and their own records have the known errors."], "members": [{"member": "NH3", "note": "1s of N in NH3, bonded to 3 H, and to Hf of the surface; counted from free NH3's N bonded to 3 H; its sort is unchecked against measurements", "r²SCAN": -0.34, "HSE06": -0.29, "PBEsol": -0.46}, {"member": "MeNH2", "note": "1s of N in MeNH2, bonded to 2 H and C, and to Hf of the surface; counted from free MeNH2's N bonded to 2 H and C; its sort is unchecked against measurements", "r²SCAN": -0.19, "HSE06": -0.14, "PBEsol": -0.29}, {"member": "BuNH2", "note": "1s of N in BuNH2, bonded to 2 H and C, and to Hf of the surface; counted from free BuNH2's N bonded to 2 H and C; its sort is unchecked against measurements", "r²SCAN": -0.24, "HSE06": -0.22, "PBEsol": -0.34}, {"member": "tBuNH2", "note": "1s of N in tBuNH2, bonded to 2 H and C, and to Hf of the surface; counted from free tBuNH2's N bonded to 2 H and C; its sort is unchecked against measurements", "r²SCAN": -0.33, "HSE06": -0.28, "PBEsol": -0.43}, {"member": "aniline", "note": "1s of N in aniline, bonded to 2 H and C, and to Hf of the surface; counted from free aniline's N bonded to 2 H and C; its sort is unchecked against measurements", "r²SCAN": -0.96, "HSE06": -0.89, "PBEsol": -1.02}], "agreement": {"margin": 0.1, "all methods": {"on_each_member's_sign": {"agree": 5, "disagree": 0}, "on_each_pair's_order": {"agree": 6, "disagree": 0, "too_close_to_tell": 4}}, "HSE06 against r²SCAN": {"on_each_member's_sign": {"agree": 5, "disagree": 0}, "on_each_pair's_order": {"agree": 6, "disagree": 0, "too_close_to_tell": 4}, "mean_difference": 0.048, "mean_absolute_difference_as_percent_of_the_mean_size": 11.7, "mean_absolute_difference_in_changes_between_members_as_percent_of_their_mean_size": 6.1}, "PBEsol against r²SCAN": {"on_each_member's_sign": {"agree": 5, "disagree": 0}, "on_each_pair's_order": {"agree": 6, "disagree": 0, "too_close_to_tell": 4}, "mean_difference": -0.096, "mean_absolute_difference_as_percent_of_the_mean_size": 23.3, "mean_absolute_difference_in_changes_between_members_as_percent_of_their_mean_size": 7.3}}}, {"quantity": "shift from the substrate's own line, of a surface atom that the species has changed, in eV", "methods_and_checks": ["Plane-wave PAW DFT in VASP 6.6.1, as the difference of total energies with and without a core hole, corrected on a surface for the hole's periodic images. Each functional takes the same structure, which r²SCAN+rVV10 in our DFT code relaxed, mostly from a learned potential's proposal. Each element's binding energies are tied to one measured line, so the functionals' agreement on their size shows little, and it's their changes between members that test them. The runs have a frozen core, and on our test molecules r²SCAN's 2p shifts of Al, Si, P and S were on average 6 to 7% larger than all-electron PySCF's, by up to 0.6 eV, and some metals' were off by as large a share or more. A small shift whose initial- and final-state parts nearly cancel can be off by a larger one. A member with unlike atoms of an element gives the sort that its note names. Unless the quantity names an element, that atom can be of another element from one member to the next, as the one that binds comes first. Outside metals each face has its own zero, its vacuum level, so a change of binding energy between faces includes that of their potentials, and spectra wouldn't show it as it stands. Members can differ in their site and coverage, and their own records have the known errors."], "members": [{"member": "NH3", "note": "4f7/2 of surface Hf bonded to 6 O, and to N of the species; its sort is unchecked against measurements", "r²SCAN": 0.24, "HSE06": 0.25, "PBEsol": 0.22}, {"member": "MeNH2", "note": "4f7/2 of surface Hf bonded to 6 O, and to N of the species; its sort is unchecked against measurements", "r²SCAN": 0.21, "HSE06": 0.23, "PBEsol": 0.19}, {"member": "BuNH2", "note": "4f7/2 of surface Hf bonded to 6 O, and to N of the species; its sort is unchecked against measurements", "r²SCAN": 0.21, "HSE06": 0.22, "PBEsol": 0.18}, {"member": "tBuNH2", "note": "4f7/2 of surface Hf bonded to 6 O, and to N of the species; its sort is unchecked against measurements", "r²SCAN": 0.21, "HSE06": 0.22, "PBEsol": 0.18}, {"member": "aniline", "note": "4f7/2 of surface Hf bonded to 6 O, and to N of the species; its sort is unchecked against measurements", "r²SCAN": 0.31, "HSE06": 0.33, "PBEsol": 0.28}], "agreement": {"margin": 0.1, "all methods": {"on_each_member's_sign": {"agree": 5, "disagree": 0}, "on_each_pair's_order": {"agree": 0, "disagree": 0, "too_close_to_tell": 10}}, "HSE06 against r²SCAN": {"on_each_member's_sign": {"agree": 5, "disagree": 0}, "on_each_pair's_order": {"agree": 0, "disagree": 0, "too_close_to_tell": 10}, "mean_difference": 0.014, "mean_absolute_difference_as_percent_of_the_mean_size": 5.9, "mean_absolute_difference_in_changes_between_members_as_percent_of_their_mean_size": null}, "PBEsol against r²SCAN": {"on_each_member's_sign": {"agree": 5, "disagree": 0}, "on_each_pair's_order": {"agree": 0, "disagree": 0, "too_close_to_tell": 10}, "mean_difference": -0.026, "mean_absolute_difference_as_percent_of_the_mean_size": 11.0, "mean_absolute_difference_in_changes_between_members_as_percent_of_their_mean_size": null}}}, {"quantity": "C 1s binding energy from the clean face's vacuum level, in eV", "methods_and_checks": ["Plane-wave PAW DFT in VASP 6.6.1, as the difference of total energies with and without a core hole, corrected on a surface for the hole's periodic images. Each functional takes the same structure, which r²SCAN+rVV10 in our DFT code relaxed, mostly from a learned potential's proposal. Each element's binding energies are tied to one measured line, so the functionals' agreement on their size shows little, and it's their changes between members that test them. The runs have a frozen core, and on our test molecules r²SCAN's 2p shifts of Al, Si, P and S were on average 6 to 7% larger than all-electron PySCF's, by up to 0.6 eV, and some metals' were off by as large a share or more. A small shift whose initial- and final-state parts nearly cancel can be off by a larger one. A member with unlike atoms of an element gives the sort that its note names. Unless the quantity names an element, that atom can be of another element from one member to the next, as the one that binds comes first. Outside metals each face has its own zero, its vacuum level, so a change of binding energy between faces includes that of their potentials, and spectra wouldn't show it as it stands. Members can differ in their site and coverage, and their own records have the known errors."], "members": [{"member": "MeNH2", "note": "1s of C in MeNH2, bonded to 3 H and N; its sort is unchecked against measurements", "r²SCAN": 290.83, "HSE06": 290.88, "PBEsol": 290.7}, {"member": "BuNH2", "note": "1s of C in BuNH2, bonded to 2 H, N and C; its sort is unchecked against measurements", "r²SCAN": 290.66, "HSE06": 290.72, "PBEsol": 290.58}, {"member": "tBuNH2", "note": "1s of C in tBuNH2, bonded to N and 3 C; its sort is unchecked against measurements", "r²SCAN": 291.02, "HSE06": 291.11, "PBEsol": 291.05}, {"member": "aniline", "note": "1s of C in aniline, bonded to 2 C and N; its sort is unchecked against measurements", "r²SCAN": 290.55, "HSE06": 290.64, "PBEsol": 290.54}], "agreement": {"margin": 0.1, "all methods": {"on_each_member's_sign": {"agree": 4, "disagree": 0}, "on_each_pair's_order": {"agree": 5, "disagree": 0, "too_close_to_tell": 1}}, "HSE06 against r²SCAN": {"on_each_member's_sign": {"agree": 4, "disagree": 0}, "on_each_pair's_order": {"agree": 5, "disagree": 0, "too_close_to_tell": 1}, "mean_difference": 0.0725, "mean_absolute_difference_as_percent_of_the_mean_size": 0.0, "mean_absolute_difference_in_changes_between_members_as_percent_of_their_mean_size": 9.5}, "PBEsol against r²SCAN": {"on_each_member's_sign": {"agree": 4, "disagree": 0}, "on_each_pair's_order": {"agree": 5, "disagree": 0, "too_close_to_tell": 1}, "mean_difference": -0.0475, "mean_absolute_difference_as_percent_of_the_mean_size": 0.0, "mean_absolute_difference_in_changes_between_members_as_percent_of_their_mean_size": 34.8}}}]}